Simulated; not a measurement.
{"property": "binding energies and charge levels of a defect pair", "host": "zinc-blende CdTe", "formula": "CdTe", "space_group": "F-43m", "defect": "As on a site of Te next to an interstitial H", "symbol": "As_Te–H_i", "method": "The defects' values and the gaps are calculated by DFT, and not measured. The main ones are the hybrid HSE06's, with r²SCAN's beside them where those were obtained. The program is the DFT code (and for some runs version 0.2.0), a plane-wave PAW code, at 420 eV, with one mean-value k-point in each supercell. In every functional the cell is held at r²SCAN's lattice, and the host's sites and the distances between them are r²SCAN's. At each charge r²SCAN relaxed many starts in the small cell (sites, bonds made or broken, spins and random moves), and the best of those in the main cell. HSE06 then relaxed the best few at the charges that might be stable, with further starts where a carrier might settle on one atom. Charged cells have Kumagai and Oba's correction (Phys. Rev. B 89, 195205), by our own code, with the static permittivity. Band edges are the perfect crystal's in the same functional, a hybrid's from a coarse mesh plus r²SCAN's change to a fine one, and they aren't shifted to the measured gap. As a check of the size, r²SCAN's lowest structures were relaxed again in the large cell. There is no spin–orbit coupling, dispersion term or vibrational energy. Each run's spin is collinear and fixed. Open shells with no net spin were tried only on dangling bonds in a covalent crystal, or where some moments had turned over by themselves. Holes on separate anions were mostly tried only with parallel spins, so their net spin is undecided.", "known_error": "Against 60 measured levels of pairs, most of them in Si and none a deep one in an oxide, this method's HSE06 missed by 0.09 eV on average and by at most 0.42, so close levels or spins may be in the wrong order, and 14 of the 60 came out metastable or at or beyond a band's edge. Against 18 measured binding energies HSE06 missed by 0.21 eV on average and by at most 0.74, nearly always binding too strongly. Other functionals' values weren't checked against measurements. Levels in wide-gap oxides and nitrides are probably less sure, since they move with the share of exact exchange. The large cell moved about 95% of r²SCAN's levels and bindings by 0.09 eV or less, though it tends to move a layered host's further. Searching 61 defects again, with three times the random moves, found a lower state in HSE06 for 5 of them, by 0.2 to 0.5 eV, and at 7 of 183 stable charges.", "definitions": "The two parts are nearest neighbours of their kinds of site, and an interstitial lies beside its partner or on an atom beside it. A binding energy is the separate parts' energy less the pair's, so it's positive where they attract. At a fixed charge the parts share it in the cheapest way that their counted states allow, which may leave a hole (h⁺) or an electron (e⁻) to the crystal. At a given Fermi level each has its own stable charge, and electrons come and go at that level. A neutral defect is the lowest of its neutral state and its charged ones with their carriers given to the crystal, at the band's edge or self-trapped. Each charge has the lowest sites, shape and spin that were found for it, so a level may join states on unlike sites. Levels are thermodynamic. Stable charges, structures and unlabelled values are HSE06's. A level at or just beyond an edge is of a localised state, and may lie inside the real gap, above all where HSE06's is too narrow. Another functional's values are for the same charges, from its own valence band, and may lie outside its own gap. They're left out where no such state was obtained in it, or its lowest isn't counted. A state isn't counted if a carrier has over 30% of its weight spread on the far half of the atoms, so shallow, hydrogen-like levels are missing, and such a donor or acceptor shows as charged across the gap. Nor is one in which the host breaks down at an extreme charge, by joining its anions with more holes than the parts bring or by further atoms leaving their sites, though most that have a milder charge's shape do count, as do most pairs with v_O at +2. Such states weren't searched in full. A state's energy is its cell's less the perfect cell's, with its electrons exchanged at the valence band's top and no reservoir for its atoms. Its nearest atoms are in Å from its middle. An atom's moment is the spin in its share of the cell, which can be a neighbour's dangling bond's. A small v is a vacancy.", "notes_with_values_in_HSE06_unless_they_name_another_method": ["Some of these results are doubtful; see the notes after them."], "band_gap_eV": {"HSE06": 1.51, "r2SCAN": 1.17}, "binding_energies": {"at_fixed_charge": [{"reaction": "As_Te(-1) + H_i(+1) → As_Te–H_i(0)", "binding_eV": {"HSE06": 1.15, "r2SCAN": 1.11, "r2SCAN_in_the_large_cell": 1.11}}], "by_fermi_level_in_HSE06": [{"fermi_level": "the valence band's top", "reaction": "As_Te(+1) + H_i(+1) + 2 e⁻ → As_Te–H_i(0)", "binding_eV": {"HSE06": 0.76}}, {"fermi_level": "mid-gap", "reaction": "As_Te(-1) + H_i(+1) → As_Te–H_i(0)", "binding_eV": {"HSE06": 1.15}}, {"fermi_level": "the conduction band's bottom", "reaction": "As_Te(-1) + H_i(-1) → As_Te–H_i(0) + 2 e⁻", "binding_eV": {"HSE06": 0.8}}], "between_neutral_defects_in_HSE06": {"binding_eV": {"HSE06": 2.5}, "with_their_carriers_in_the_crystal": ["H_i(+1)"]}}, "stable_charges_in_HSE06": [0], "charge_transition_levels": [], "parts_alone": {"As_Te": {"stable_charges_in_HSE06": [1, -1], "charge_transition_levels": [{"transition": "(+1/-1)", "above_valence_band_eV": {"HSE06": 0.19}, "below_conduction_band_in_HSE06_eV": 1.32}], "levels_of_metastable_charges_between": [{"transition": "(+1/0)", "above_valence_band_eV": {"HSE06": 0.23}, "below_conduction_band_in_HSE06_eV": 1.28}, {"transition": "(0/-1)", "above_valence_band_eV": {"HSE06": 0.15}, "below_conduction_band_in_HSE06_eV": 1.36}]}, "H_i": {"stable_charges_in_HSE06": [1, -1], "charge_transition_levels": [{"transition": "(+1/-1)", "above_valence_band_eV": {"HSE06": 1.34, "r2SCAN": 1.01, "r2SCAN_in_the_large_cell": 1.01}, "below_conduction_band_in_HSE06_eV": 0.17}], "levels_of_metastable_charges_between": [{"transition": "(0/-1)", "above_valence_band_eV": {"HSE06": 0.88, "r2SCAN": 0.56, "r2SCAN_in_the_large_cell": 0.56}, "below_conduction_band_in_HSE06_eV": 0.63}]}}, "states": [{"method": "HSE06", "charge": 2, "stable_for_fermi_levels_eV": null, "net_spin_μB": 0, "structure": "One As lies between the sites, with 1 H at 1.53 Å, 1 Te at 2.64 Å and 2 Cd at 2.73 Å. One Te lies between the sites, with 1 As at 2.64 Å, 3 Cd at 2.82 to 3.00 Å and 1 H at 3.17 Å. One H lies between the sites, with 1 As at 1.53 Å and 1 Cd at 2.63 Å. A 4-fold site of Te is empty, 3.84 Å from the As, 1.23 Å from the Te and 4.17 Å from the H. A 4-fold site of Te is empty, 1.11 Å from the As, 3.51 Å from the Te and 0.96 Å from the H. The two empty sites are 4.64 Å apart.", "energy_eV": {"HSE06": 2112.462}, "of_which_Kumagai_Oba_correction_eV": 0.339}, {"method": "HSE06", "charge": 0, "stable_for_fermi_levels_eV": [0.0, 1.51], "net_spin_μB": 0, "structure": "One As lies 0.35 Å from a 4-fold site of Te, with 1 H at 1.53 Å and 3 Cd at 2.62 Å. One H lies between the sites, with 1 As at 1.53 Å and 1 Cd at 2.19 Å. Those two atoms are 1.53 Å apart.", "energy_eV": {"HSE06": 2112.437}, "of_which_Kumagai_Oba_correction_eV": 0, "nearest_atoms": ["As -0.44 -0.44 0.44", "H 0.44 0.44 -0.44", "Cd 1.70 1.71 -1.71", "Cd -1.82 1.32 1.82", "Cd 1.31 -1.82 1.82", "Cd -1.82 -1.82 -1.31", "Te 3.07 -0.28 -3.08", "Te 3.07 3.08 0.28", "Te -0.29 3.08 -3.08"], "next_state_found": {"method": "HSE06", "higher_by_eV": {"HSE06": 0.37}, "net_spin_μB": 0, "structure": "One As lies 0.42 Å from a 4-fold site of Te, with 1 H at 1.52 Å and 3 Cd at 2.64 Å. One H lies between the sites, with 1 As at 1.52 Å, 3 Cd at 2.82 Å and 3 Te at 3.25 to 3.26 Å. Those two atoms are 1.52 Å apart."}}], "search": {"charges_tried": [-2, -1, 0, 1, 2, 3, 4], "r2SCAN_relaxations_in_the_small_cell": 371, "r2SCAN_relaxations_in_the_main_cell": 31, "HSE06_relaxations": 6}, "host_crystal": {"lattice": "relaxed in r²SCAN", "primitive_cell_Å": ["3.2787 -3.2787 0.0000", "-3.2787 0.0000 -3.2787", "3.2787 3.2787 0.0000"], "atoms_Å": ["Cd 0.0000 0.0000 0.0000", "Te 1.6394 -1.6394 -1.6393"], "static_permittivity_in_r2SCAN_xx_yy_zz": [10.7, 10.7, 10.7], "supercells": {"small": {"atoms": 64, "nearest_image_Å": 13.1}, "main": {"atoms": 216, "nearest_image_Å": 19.7, "matrix": [[-3, -6, -3], [-3, 0, 3], [-3, 0, -3]], "k_point": [0.23, -0.23, -0.25]}, "large": {"atoms": 304, "nearest_image_Å": 24.1}}}, "notes_on_the_results": {"notes_with_values_in_HSE06_unless_they_name_another_method": ["For As_Te–H_i(+1), 2 of 2 relaxations in HSE06 gave no result, so a lower state may be missing.", "As_Te(+1) has more of the host's atoms off their sites than at -1, so its further carriers may be held by the rearranged host as much as by the defect."]}, "run_times": ["search of many r²SCAN relaxations, four at a time, in the small cell, 11 runs (64 to 65 atoms): 1,772 to 7,073 s each on 16 vCPUs (AMD EPYC).", "r²SCAN relaxation, in the main cell, 32 runs: 7 to 56 s each on one H100.", "HSE06 band edges, in the primitive cell (2 atoms): 16 s on 32 vCPUs (AMD EPYC).", "r²SCAN band edges, in the primitive cell, 2 runs (2 atoms): 8 to 29 s each on 32 vCPUs (AMD EPYC).", "HSE06 relaxation, in the main cell, 5 runs: 29 to 41 s each on one H100.", "HSE06 relaxation, in the main cell, which ended unfinished, 2 runs: 242 to 397 s each on 16 vCPUs (AMD EPYC).", "HSE06 run in the DFT code that was repeated with more memory, which ended unfinished, 2 runs: 1,007 to 5,521 s each on 60 vCPUs (AMD EPYC, Intel Xeon).", "r²SCAN relaxation, in the large cell, 3 runs: 12 to 23 s each on one H100."]}